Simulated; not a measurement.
{"formula": "Rb5TlI6", "space_group": "C2/m", "property": "orbital make-up of the electronic states", "method": {"name": "r²SCAN+rVV10, with Löwdin's projections of the states", "program": "our DFT code", "known_error": "In our tests on 61 crystals, our DFT code and VASP agreed within 0.05 eV on a centre and 1 point on a share nine times in ten, but another choice of orbitals often changes a share by 10 to 60% of itself, and typically moves a centre by 0.1 eV, or by 0.3 for an early metal's d and 0.7 for a metal's p."}, "notes": ["Our DFT code projects the states on free atoms' orbitals, made orthogonal by Löwdin's method, and our own script averages over energy, so counts and shares are approximate.", "A shell's centre is the mean energy of the middle 80% of its filled states, over all its element's atoms, and its marks are the means around their 10% and 90% points. Its count includes its share of the bonds, so a formally empty shell has one too.", "Energies are from the valence-band top, and states are counted down to −17 eV. A shell may have gaps between its marks, so its centre is a mean and needn't be a level. Weight in a distant band can pull a mark far out, and the centre too.", "The shares of the highest filled and the lowest empty state are means over any states that are degenerate with them. Those within 0.3 eV can differ, since a flatter band nearby can outweigh that state.", "The rest of the states lies in shells that aren't named, such as most elements' outer s, or in no orbital, as between the atoms. At the lowest empty state it is so large that the named shells are a poor description. Most metals' empty p shells aren't projected on, so their neighbours' counts and shares take in part of that weight.", "These states are calculated without spin–orbit coupling, which would split I 5p, Rb 4p and Tl 6p.", "The remaining notes are on the crystal's structure and ground state.", "Without spin–orbit coupling, the gap in r²SCAN+rVV10 of a halide of Tl or Pb is typically about 10% too narrow.", "With spin–orbit coupling a gap in r²SCAN+rVV10 is usually too narrow, so it needn't be nearer the real one than the gap without."], "structure": {"cell": {"a": 8.87, "b": 15.367, "c": 8.872, "beta": 109.48}, "sites": [["Rb", "2a", 0, 0, 0], ["Rb", "4g", 0, 0.3317, 0], ["Rb", "4h", 0, 0.1662, 0.5], ["Tl", "2d", 0, 0.5, 0.5], ["I", "4i", 0.2563, 0, 0.7465], ["I", "8j", 0.2448, 0.3368, 0.7454]], "relaxed_in": "r²SCAN+rVV10", "starting_structure": "a calculated one from the Alexandria database"}, "values": {"filled_shells": {"Rb 4p": {"electrons_per_atom": 6.0, "centre_eV": -9.76, "lower_mark_eV": -9.9, "upper_mark_eV": -9.6}, "Tl 6s": {"electrons_per_atom": 2.0, "centre_eV": -3.58, "lower_mark_eV": -4.1, "upper_mark_eV": -0.1}, "Tl 6p": {"electrons_per_atom": 0.9, "centre_eV": null, "lower_mark_eV": null, "upper_mark_eV": -1.0}, "I 5p": {"electrons_per_atom": 5.7, "centre_eV": -0.87, "lower_mark_eV": -1.4, "upper_mark_eV": -0.5}}, "shares_within_0.3_eV_of_the_valence_band_top_percent": {"I 5p": 78, "Tl 6s": 19, "the rest": 3}, "shares_within_0.3_eV_of_the_conduction_band_bottom_percent": {"Tl 6p": 55, "I 5p": 8, "the rest": 37}, "shares_of_the_highest_filled_state_percent": {"I 5p": 79, "Tl 6s": 20, "the rest": 2}, "shares_of_the_lowest_empty_state_percent": {"Tl 6p": 47, "I 5p": 7, "the rest": 46}}, "ground_state": {"method": "r²SCAN+rVV10", "program": "our DFT code", "energy_above_hull_meV_per_atom": 6, "magnetic_order": "none"}, "notes_on_the_results": {"notes": ["Part of Tl 6p lies far down, among the s bands, which pull its lower mark down to −11.1 eV, and can pull its centre too, which comes out at −2.50 eV, so neither is given as a value.", "The highest energy at which Rb 4p holds most of the states is −9.53 eV, and the next band begins 5.35 eV above that."]}, "run_times": {"this_property": ["Our DFT code, r²SCAN+rVV10 single point with density of states (12 atoms, 48 k-points, 448-point k-mesh for the density of states): 39 s on 16 vCPUs (AMD EPYC)."]}}